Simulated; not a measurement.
{"formula": "AgV(SO4)2", "space_group": "R-3", "property": "relaxed structure and formation energy", "method": {"name": "r²SCAN+U (U = 1 eV on V)", "program": "dft", "known_error": "On oxides and halides with a U in our tests, it missed measured formation enthalpies by 0.03 eV per atom and volumes by 1% on average. Its competing phases and elements may have used any of our builds. Put on one zero, their energies agreed within 0.13 meV per atom in nine of ten, but about one magnetic run in fifty ended in another state."}, "notes": ["The hull is built from a list of measured and predicted phases of these elements, in the same method. Most of those were relaxed by a learned potential and then loosely by DFT, which in a few left the potential's cell as it was.", "The energies of the metals with a U, and of O₂, F₂ and Cl₂, each have a shift that is fitted to measured formation enthalpies.", "A label such as O1 counts that element's sites, in the structure's order.", "The formation energy is relative to fcc Ag, V's fitted energy, orthorhombic S₈ and O₂'s fitted energy.", "In our tests on oxides, the gap in r²SCAN with a U missed measured ones by 0.5 eV on average, and was about as often too wide as too narrow.", "r²SCAN+U can choose the wrong magnetic order, or give one to a crystal that really has none."], "caution": "Some of these results are doubtful; see the notes after them.", "structure": {"cell": {"a": 4.747, "c": 21.765}, "sites": [["Ag", "3a", 0, 0, 0], ["V", "3b", 0, 0, 0.5], ["S", "6c", 0, 0, 0.2451], ["O", "6c", 0, 0, 0.3118], ["O", "18f", 0.0215, 0.305, 0.2216]], "relaxed_in": "r²SCAN+U (U = 1 eV on V)", "before_relaxation": {"source": "a calculated one from the Alexandria database", "space_group": "R-3", "cell": {"a": 4.811, "c": 23.177}, "sites": [["Ag", "3a", 0, 0, 0], ["V", "3b", 0, 0, 0.5], ["S", "6c", 0, 0, 0.2417], ["O", "6c", 0, 0, 0.3049], ["O", "18f", 0.0258, 0.3048, 0.2196]]}}, "values": {"formation_energy_eV_per_atom": -1.624, "energy_above_hull_meV_per_atom": 7, "band_gap_eV": 1.68, "gap_is_direct": false, "least_direct_gap_eV": 1.82, "density_g_per_cm3": 4.12, "volume_Å3_per_atom": 11.8, "magnetic_order": "ferromagnetic", "kind_of_order_is_decided_in_this_method": false, "net_moment_μB_per_formula_unit": 2.0, "dimensions_of_bonding": 3, "is_polar": false, "nearest_neighbours_Å": {"S–O": 1.45, "V–O": 2.01, "Ag–O": 2.78}, "neighbours": {"Ag": "12 O (6 at 2.78 and 6 at 3.00 Å) [distorted AgO₁₂ cuboctahedron]", "V": "6 O at 2.01 Å [VO₆ octahedron]", "S": "4 O (1 at 1.45 and 3 at 1.49 Å)", "O1": "1 S at 1.45 Å and 3 Ag at 2.78 Å", "O2": "1 S at 1.49 Å, 1 V at 2.01 Å (S–O–V 134°) and 1 Ag at 3.00 Å"}, "shortest_distances_of_other_pairs_Å": {"Ag–S": 3.35}, "lowest_mixture_of_other_formulas": [{"formula": "V2(SO4)3", "space_group": "P2_1/c", "share_of_atoms": 0.708, "formation_energy_eV_per_atom": -1.86, "structure_is_from": "the Materials Project"}, {"formula": "Ag2SO4", "space_group": "Fddd", "share_of_atoms": 0.292, "formation_energy_eV_per_atom": -1.071, "structure_is_from": "the Materials Project"}], "energy_above_that_mixture_meV_per_atom": 6}, "notes_on_the_results": {"notes": ["A learned potential took the relaxation's first steps, and DFT finished it. Its relaxation looked for no distortion of lower symmetry, except any that an order of spins or orbitals brings. A separate calculation of its harmonic phonons, in the same method, gave an imaginary mode. That may mean that the crystal would distort at 0 K, but in a metal or a magnet it can also be only an error of that calculation. These values are for the structure as given.", "The lowest orders that were compared lie within 1 meV per magnetic atom of each other, so in this method the crystal would order only below about 10 K, if at all, unless other pairs of spins couple more strongly.", "Through its 12 O, Ag shares edges with 6 Ag and 6 S, and corners with 6 V. Through its 6 O, V shares corners with 6 Ag and 6 S. Through its 4 O, S shares edges with 3 Ag, and corners with 3 V.", "The crystal lies 7 meV per atom above another structure of this formula, one from the Materials Project in space group C2/m. That structure has a formation energy of −1.631 eV per atom and 12.8 Å³ per atom, and is listed with 12 atoms in its primitive cell. On its own mesh of k-points, that structure's gap is 1.1 eV in r²SCAN+U (a full calculation may find another magnetic order, and a gap that differs by about 1 eV).", "The magnetic order is undecided, since the lowest states are too close to rank with confidence.", "Occupations of the d shells' natural orbitals, out of 1 for each spin, with U = 1 eV on V: V, majority 0.99 × 2, 0.22 × 2, 0.14 and minority 0.19 × 2, 0.10, 0.06 × 2.", "The electrons with a U may settle in several states, and this is the lowest that a search found in this cell.", "The band gap is indirect, from the zone-boundary point k = (0, 0.5, 1) to Γ. Both edges of the gap belong to the majority spin. The least direct gap within one spin lies at the zone-boundary point k = (0, 0.5, 1). Here k is in the reciprocal axes of the conventional cell."]}, "run_times": {"relaxation_and_ground_state": ["The learned potential PET-OMat, first guess at the structure, which DFT may not use (12 atoms): 8 s on 4 vCPUs (Intel Xeon).", "r²SCAN+U single point, 10 runs: from 6 s (12 atoms, 81 k-points, light settings) to 14 s (24 atoms, 49 k-points, spin-polarised, light settings) on 4 vCPUs (AMD EPYC), summing to 94 s.", "r²SCAN+U single point, 2 runs (24 atoms, spin-polarised, light settings): 12 s (54 k-points) and 14 s (64 k-points) on 16 vCPUs (AMD EPYC).", "r²SCAN+U search for the lowest filling of the orbitals, 2 runs (12 atoms, 25 k-points, spin-polarised, light settings): 6 to 20 s each on 4 vCPUs (AMD EPYC).", "r²SCAN+U relaxation, 3 runs (spin-polarised): from 12 s (12 atoms, 256 k-points, 2 steps) to 14 s (12 atoms, 64 k-points, 9 steps) on 16 vCPUs (AMD EPYC), summing to 39 s.", "r²SCAN+U single point with band energies, 2 runs (12 atoms, 256 k-points, spin-polarised): 9 s (bands at 16 k-points) and 13 s (bands at 68 k-points) on 16 vCPUs (AMD EPYC).", "Together these used 32 vCPU-minutes."]}}